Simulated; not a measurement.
{"formula": "FeNi14Sb", "space_group": "P4/mmm", "property": "orbital make-up of the electronic states", "method": {"name": "r²SCAN, with Löwdin's projections of the states", "program": "our DFT code", "known_error": "In our tests on 61 crystals, our DFT code and VASP agreed within 0.05 eV on a centre and 1 point on a share nine times in ten, but another choice of orbitals often changes a share by 10 to 60% of itself, and typically moves a centre by 0.1 eV, or by 0.3 for an early metal's d and 0.7 for a metal's p."}, "notes": ["Our DFT code projects the states on free atoms' orbitals, made orthogonal by Löwdin's method, and our own script averages over energy, so counts and shares are approximate.", "A shell's centre is the mean energy of the middle 80% of its filled states, over all its element's atoms, and its marks are the means around their 10% and 90% points. Its count includes its share of the bonds, so a formally empty shell has one too.", "Energies are from the Fermi level, and states are counted down to −12 eV, or −17 for Sb 5s and Sb 5p. A shell may have gaps between its marks, so its centre is a mean and needn't be a level. Weight in a distant band can pull a mark far out, and the centre too.", "Densities of states are of both spins, and are converged to about 5%, except beside narrow peaks and in dips. Those at the Fermi level are averaged over about 0.1 eV, so beside a steep edge they take in its tail.", "The rest of the states lies in shells that aren't named, such as most elements' outer s, or in no orbital, as between the atoms. Most metals' empty p shells aren't projected on, so their neighbours' counts and shares take in part of that weight.", "These states are calculated without spin–orbit coupling, which would split Sb 5p.", "The remaining notes are on the crystal's structure and ground state.", "r²SCAN puts the magnetic metals Cr, Fe and Co too low in energy beside many of their compounds, so one that has been made can seem unstable, most of all where that element is among its competing phases.", "r²SCAN can give a metal moments that are too large, or that the real one lacks, and can choose the wrong order."], "values": {"filled_shells": {"Fe 3d": {"electrons_per_atom": 6.5, "centre_eV": -3.68, "lower_mark_eV": -5.3, "upper_mark_eV": -1.3}, "Ni 3d": {"electrons_per_atom": 8.8, "centre_eV": -2.3, "lower_mark_eV": -4.2, "upper_mark_eV": -0.8}, "Sb 5s": {"electrons_per_atom": 1.6, "centre_eV": -11.37, "lower_mark_eV": -12.5, "upper_mark_eV": -4.6}, "Sb 5p": {"electrons_per_atom": 3.7, "centre_eV": -5.69, "lower_mark_eV": -7.8, "upper_mark_eV": -2.1}}, "states_at_the_fermi_level_per_eV_per_atom": 1.21, "mean_states_per_eV_per_atom_in_ranges_from_the_fermi_level": {"−1.5 to 0 eV": 1.65, "−0.3 to 0 eV": 1.03, "0 to 0.3 eV": 1.12, "0 to 1.5 eV": 0.68}, "shares_at_the_fermi_level_percent": {"Ni 3d": 89, "Fe 3d": 2, "Sb 5p": 1, "the rest": 7}, "states_at_the_fermi_level_per_eV_per_atom_of_its_element": {"Fe 3d": 0.45, "Ni 3d": 1.23, "Sb 5s": 0.065, "Sb 5p": 0.22}}, "structure": {"cell": {"a": 5.032, "c": 7.039}, "sites": [["Fe", "1a", 0, 0, 0], ["Ni", "1b", 0, 0, 0.5], ["Ni", "1d", 0.5, 0.5, 0.5], ["Ni", "2e", 0, 0.5, 0.5], ["Ni", "2f", 0, 0.5, 0], ["Ni", "8r", 0.2447, 0.2447, 0.2589], ["Sb", "1c", 0.5, 0.5, 0]], "relaxed_in": "r²SCAN", "starting_structure": "a calculated one from the Alexandria database"}, "ground_state": {"method": "r²SCAN", "program": "our DFT code", "energy_above_hull_meV_per_atom": 51, "magnetic_order": "ferromagnetic"}, "notes_on_the_results": {"notes": ["Within 1.5 eV of the Fermi level the density of states, per eV and atom and averaged over about 0.1 eV, is highest (3.08) at −1.20 eV. Within 1.5 eV of the Fermi level it is lowest (0.39) at +1.40 eV."]}, "run_times": {"this_property": ["Our DFT code, r²SCAN single point with density of states (16 atoms, 245 k-points, 1,690-point k-mesh for the density of states, spin-polarised): 98 s on 16 vCPUs (Intel Xeon)."]}}